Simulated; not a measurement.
{"formula": "BaGa2ZrCl8", "space_group": "P2/m", "property": "relaxed structure and formation energy", "method": {"name": "r²SCAN+rVV10", "program": "dft", "known_error": "On layered crystals in our tests, it missed measured formation enthalpies by 0.08 eV per atom and volumes by 1.9% on average. Its competing phases and elements may have used any of our builds. Put on one zero, their energies agreed within 0.13 meV per atom in nine of ten, but about one magnetic run in fifty ended in another state."}, "notes": ["The hull is built from a list of measured and predicted phases of these elements, in the same method. Most of those were relaxed by a learned potential and then loosely by DFT, which in a few left the potential's cell as it was.", "In our tests the cohesive energies of 22 transition metals missed by 0.4 eV per atom on average, and a compound carries its elements' errors in proportion.", "A label such as Cl1 counts that element's sites, in the structure's order.", "Our list of phases has no other structure of this formula, so none was compared.", "The gap of a halide in r²SCAN+rVV10 is typically 25 to 35% too narrow, by our tests."], "caution": "Some of these results are doubtful; see the notes after them.", "structure": {"cell": {"a": 7.25, "b": 8.789, "c": 5.829, "beta": 110.02}, "sites": [["Ba", "1a", 0, 0, 0], ["Ga", "2l", 0.5, 0.2439, 0.5], ["Zr", "1b", 0, 0.5, 0], ["Cl", "2m", 0.263, 0, 0.538], ["Cl", "2n", 0.1998, 0.5, 0.4303], ["Cl", "4o", 0.2241, 0.2951, 0.9508]], "relaxed_in": "r²SCAN+rVV10", "before_relaxation": {"source": "a calculated one from the Alexandria database", "space_group": "P2/m", "cell": {"a": 6.89, "b": 8.727, "c": 6.89, "beta": 91.54}, "sites": [["Ba", "1a", 0, 0, 0], ["Ga", "2l", 0.5, 0.2423, 0.5], ["Zr", "1b", 0, 0.5, 0], ["Cl", "2m", 0.2877, 0, 0.3474], ["Cl", "2n", 0.2045, 0.5, 0.2961], ["Cl", "4o", 0.2115, 0.2939, 0.8582]]}}, "values": {"formation_energy_eV_per_atom": -1.863, "energy_above_hull_meV_per_atom": 119, "cohesive_energy_eV_per_atom": 3.93, "band_gap_eV": 2.27, "gap_is_direct": false, "least_direct_gap_eV": 2.37, "density_g_per_cm3": 3.1, "volume_Å3_per_atom": 29.08, "magnetic_order": "none", "dimensions_of_bonding": 2, "is_polar": false, "nearest_neighbours_Å": {"Zr–Cl": 2.43, "Ga–Cl": 2.8, "Ba–Cl": 3.06}, "neighbours": {"Ba": "8 Cl (2 at 3.06, 4 at 3.13 and 2 at 3.80 Å)", "Ga": "6 Cl (2 at 2.80, 2 at 3.06 and 2 at 3.17 Å)", "Zr": "6 Cl (2 at 2.43 and 4 at 2.51 Å) [ZrCl₆ octahedron, angles 86 to 94°]", "Cl1": "2 Ga at 2.80 Å and 2 Ba at 3.06 and 3.80 Å", "Cl2": "1 Zr at 2.43 Å and 2 Ga at 3.06 Å", "Cl3": "1 Zr at 2.51 Å, 1 Ba at 3.13 Å and 1 Ga at 3.17 Å"}, "lowest_mixture_of_other_formulas": [{"formula": "BaZrCl6", "space_group": "C2/c", "share_of_atoms": 0.667, "formation_energy_eV_per_atom": -2.501, "structure_is_by_analogy": true}, {"formula": "GaCl2", "space_group": "C2/m", "share_of_atoms": 0.25, "formation_energy_eV_per_atom": -1.258, "structure_is_by_analogy": true}, {"formula": "Ga", "share_of_atoms": 0.083}], "energy_above_that_mixture_meV_per_atom": 119}, "notes_on_the_results": {"notes": ["DFT reaches this structure both by itself and after a learned potential has taken the relaxation's first steps. No distortion of lower symmetry was looked for, except any that an order of spins or orbitals brings, so the crystal may be unstable against one.", "The crystal's relaxation moved far from the starting structure.", "Through its 8 Cl, Ba shares edges with 2 Ba, 4 Ga and 2 Zr, and corners with 4 Ga. Through its 6 Cl, Ga shares edges with 2 Ba, 2 Ga and 2 Zr, and corners with 2 Ba. Through its 6 Cl, Zr shares edges with 2 Ba and 4 Ga.", "The strongest bonds, judged by their lengths, form layers, and the shortest contact between those is Cl–Cl at 3.27 Å.", "The formation energy is relative to bcc Ba, α-Ga, ω-Zr (lower in r²SCAN+rVV10 than its usual form) and Cl₂ molecules.", "The GaCl₂ in the mixture lies 30 meV per atom below a measured form, which is in space group Pnna (COD 2107309).", "No moments survive from a start with parallel spins.", "The band gap is indirect, from the zone-boundary point k = (0.5, 0.5, 0) to the zone-boundary point k = (0, 0, 0.5). The least direct gap lies at Γ. Here k is in the reciprocal axes of the conventional cell."]}, "run_times": {"relaxation_and_ground_state": ["The learned potential PET-MAD, first guess at the structure, which DFT may not use (12 atoms): 12 s on 4 vCPUs (AMD EPYC).", "r²SCAN+rVV10 single point, 2 runs (12 atoms, 24 k-points, spin-polarised): 13 s each on 4 vCPUs (AMD EPYC).", "r²SCAN+rVV10 relaxation, 6 runs (12 atoms): from 3 s (20 k-points, 2 steps) to 14 s (24 k-points, 12 steps) on 16 vCPUs, summing to 51 s.", "r²SCAN+rVV10 relaxation (12 atoms, 16 k-points, 8 steps): 12 s on 4 vCPUs (AMD EPYC).", "r²SCAN+rVV10 single point with band energies, 2 runs (12 atoms, 36 k-points): 4 s (bands at 35 k-points) and 6 s (bands at 78 k-points) on 16 vCPUs (AMD EPYC).", "r²SCAN+rVV10 single point with band energies (12 atoms, 36 k-points, bands at 10 k-points): 9 s on 4 vCPUs (AMD EPYC).", "Together these used 20 vCPU-minutes."]}}